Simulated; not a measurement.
{"material": "amorphous Hf₃₅Te₆₅ oxide", "family": "optical oxide films and glasses", "design": {"base": "Te", "second": "Hf", "second_percent": 35, "third": null, "third_percent": 0, "fourth": null, "fourth_percent": 0}, "nominal_atomic_percent": {"Hf": 11.67, "O": 66.67, "Te": 21.67}, "method": "One cell of this glass, which learned potentials quenched from the melt and DFT then relaxed. One cell's values scatter about the glass's. Springs kept the hot anions from pairing. So fast a quench leaves more disorder than a real glass has, and the composition may really crystallise or unmix. VASP then calculated the cells in r²SCAN+rVV10 at one k-point, without spin. A cell counts as relaxed if no force is over 0.15 eV/Å. A learned potential proposes how the ions follow a strain or a field, and directions in which it slides are pinned. That can leave one cell's modulus a fifth too high. The moduli are Voigt's averages, an upper bound. Neighbours are counted within 1.32 times the cation's usual distance to its three nearest anions, and their means are over the cations. The mean bond length averages each kind of bond's median. The formation energy is from the elements' crystals and molecules, whose runs had their own cutoff and k-meshes, with no correction. The electrons' responses are plain r²SCAN's. The spectrum is of independent electrons on a finer mesh, with the empty bands raised by HSE06's shift. Tauc's line is fitted where α is 30,000 to 200,000 per cm, and no gap is given where it ends well below the cells' lowest transitions. The index is at 633 nm, from ε∞ in a finite field, with that spectrum's dispersion.", "check_against_measurements": {"summary": "Against measurements on dense films and bulk glasses of oxides and oxynitrides, this method's mean error, and its root-mean-square error in a change, were: density 1% low and 5% (45 cases); Young's modulus 18% low and 21% (29 cases); index 1% high and 3% (34 cases); dielectric constant κ 3% low and 37% (76 cases); Tauc gap 13% low and 23% (31 cases, and 1 with no value). Over amorphous materials of all sorts, they were 1% high and 2% for 50 bond lengths, and 1% high and 13% for 53 coordination numbers. No formation energy or thermal conductivity was compared.", "properties": {"density": {"bar": "met", "least_change_taken_as_resolved": "12%"}, "Young's modulus": {"bar": "missed, with an error in a change of 21% (23% among films), against a bar of 11% and 64% for predicting no change", "least_change_taken_as_resolved": "26%"}, "refractive index": {"bar": "missed, with an error in a change of 4.1% among films, against a bar of 3.5% and 19% for predicting no change", "least_change_taken_as_resolved": "7%"}, "dielectric constant κ": {"bar": "missed, with an error in a change of 37% (45% among films), against a bar of 15% and 90% for predicting no change", "least_change_taken_as_resolved": "57%"}, "Tauc gap": {"bar": "missed, with an error in a change of 23%, against a bar of 9% and 39% for predicting no change", "least_change_taken_as_resolved": "26%"}, "mean bond length": {"bar": "missed, with an error in a change of 2.7% among films, against a bar of 2% and 22% for predicting no change", "least_change_taken_as_resolved": "4%"}, "mean coordination number": {"bar": "missed, with an error in a change of 13% (15% among films), against a bar of 10% and 69% for predicting no change", "least_change_taken_as_resolved": "17%"}}}, "atoms_in_the_cell": {"Hf": 12, "O": 68, "Te": 22}, "density_g_per_cm3": 6.331, "youngs_modulus_gpa": 54.733, "mean_coordination": 4.706, "mean_bond_length_angstrom": 2.015, "formation_energy_ev_per_atom": -2.012, "static_dielectric_constant": 13.962, "refractive_index": 2.054, "tauc_gap_ev": 3.9, "bulk_modulus_gpa": 39.088, "shear_modulus_gpa": 21.606, "electronic_dielectric_constant": 4.025, "hse06_gap_between_levels_at_gamma_ev": 3.985, "failures": [], "structure_from_the_learned_potential": {"cubic_cell_side_angstrom": 11.574, "positions_angstrom": {"Hf": [[10.212, 2.287, 8.183], [1.878, 2.957, 7.914], [5.644, 10.582, 11.184], [0.293, 4.463, 5.204], [9.57, 11.191, 5.705], [5.766, 8.809, 2.863], [8.686, 4.292, 5.619], [5.94, 7.392, 6.35], [1.202, 11.109, 7.363], [3.293, 9.695, 4.545], [6.595, 5.647, 2.621], [10.974, 5.614, 8.032]], "O": [[6.457, 7.017, 8.421], [7.664, 2.792, 4.838], [9.259, 9.63, 4.164], [8.6, 1.115, 8.865], [5.616, 7.196, 1.729], [2.786, 2.802, 1.21], [7.726, 10.917, 6.532], [2.768, 2.48, 9.725], [0.612, 1.411, 8.213], [5.292, 1.512, 4.869], [5.741, 9.165, 7.442], [1.382, 5.075, 0.833], [11.04, 10.342, 6.592], [3.174, 0.107, 3.795], [5.601, 6.142, 4.424], [8.904, 10.645, 1.541], [2.241, 7.289, 10.198], [7.986, 6.902, 10.427], [5.439, 10.606, 4.069], [3.837, 5.123, 11.031], [3.7, 9.046, 2.523], [1.441, 9.118, 0.818], [8.186, 5.592, 4.097], [6.002, 10.297, 1.51], [2.85, 11.415, 8.725], [4.949, 8.497, 4.878], [7.355, 0.761, 3.121], [0.349, 6.284, 4.096], [10.497, 0.176, 3.816], [8.683, 3.678, 7.592], [7.033, 0.649, 11.146], [3.562, 2.025, 7.059], [7.025, 5.391, 6.575], [4.32, 0.612, 11.041], [11.408, 7.505, 8.532], [9.67, 9.052, 10.192], [9.958, 7.418, 2.403], [2.173, 3.866, 6.014], [2.373, 7.842, 4.736], [2.596, 10.132, 6.345], [9.176, 1.857, 0.917], [7.749, 7.998, 5.826], [10.858, 4.786, 2.194], [0.499, 10.177, 9.089], [1.432, 3.733, 3.519], [10.582, 1.941, 10.401], [9.894, 1.355, 6.501], [10.257, 5.625, 6.127], [4.015, 9.387, 11.248], [8.039, 5.729, 1.166], [10.447, 4.231, 9.484], [10.292, 3.481, 4.678], [7.003, 3.54, 2.315], [11.562, 3.703, 7.237], [4.719, 3.947, 5.287], [6.926, 9.292, 10.396], [11.257, 11.564, 1.075], [7.536, 7.794, 3.145], [9.027, 6.291, 8.294], [1.713, 4.85, 8.876], [4.145, 6.312, 6.636], [6.102, 11.471, 8.838], [1.201, 0.912, 5.641], [4.682, 4.699, 2.103], [10.448, 6.632, 0.084], [7.987, 3.314, 10.461], [1.093, 6.188, 6.586], [1.16, 10.162, 3.901]], "Te": [[3.53, 2.437, 5.22], [8.938, 7.506, 4.426], [0.659, 7.633, 5.44], [5.901, 10.966, 6.979], [9.669, 0.225, 0.037], [7.958, 8.36, 9.129], [6.972, 1.662, 9.564], [8.331, 2.447, 3.098], [2.559, 0.684, 10.358], [3.822, 5.623, 4.923], [10.451, 10.2, 2.606], [5.411, 0.663, 3.148], [0.015, 6.501, 1.743], [9.727, 3.501, 11.183], [8.673, 7.403, 0.632], [1.236, 0.477, 3.811], [0.004, 8.651, 10.031], [3.183, 5.953, 9.371], [0.871, 3.503, 1.743], [4.364, 3.655, 0.607], [3.051, 8.236, 0.833], [7.459, 5.214, 8.426]]}}, "structure_relaxed_by_dft": {"cubic_cell_side_angstrom": 11.655, "positions_angstrom": {"Hf": [[10.267, 2.287, 8.211], [1.855, 2.956, 7.98], [5.695, 10.634, 11.281], [0.29, 4.489, 5.247], [9.659, 11.279, 5.72], [5.812, 8.89, 2.891], [8.758, 4.365, 5.635], [6.006, 7.458, 6.396], [1.201, 11.173, 7.395], [3.313, 9.733, 4.592], [6.661, 5.726, 2.636], [11.046, 5.628, 8.103]], "O": [[6.572, 7.077, 8.468], [7.689, 2.878, 4.858], [9.315, 9.727, 4.16], [8.628, 1.167, 8.882], [5.667, 7.275, 1.764], [2.831, 2.88, 1.305], [7.803, 10.983, 6.529], [2.72, 2.429, 9.79], [0.579, 1.408, 8.211], [5.262, 1.529, 4.907], [5.828, 9.236, 7.469], [1.46, 5.173, 0.942], [11.124, 10.42, 6.593], [3.197, 0.076, 3.864], [5.668, 6.167, 4.454], [8.967, 10.794, 1.591], [2.282, 7.278, 10.275], [8.088, 6.966, 10.517], [5.459, 10.686, 4.094], [3.873, 5.055, 11.083], [3.735, 9.112, 2.558], [1.466, 9.154, 0.867], [8.271, 5.687, 4.125], [6.041, 10.375, 1.526], [2.828, 11.486, 8.762], [4.998, 8.546, 4.898], [7.291, 0.835, 3.151], [0.338, 6.332, 4.154], [10.615, 0.168, 3.844], [8.752, 3.732, 7.607], [7.114, 0.597, 11.19], [3.538, 2.043, 7.104], [7.103, 5.459, 6.618], [4.409, 0.604, 11.004], [11.478, 7.514, 8.64], [9.766, 9.095, 10.285], [10.014, 7.464, 2.434], [2.15, 3.856, 6.063], [2.38, 7.877, 4.784], [2.58, 10.158, 6.376], [9.243, 1.862, 0.887], [7.801, 8.051, 5.826], [10.953, 4.849, 2.181], [0.458, 10.207, 9.087], [1.411, 3.79, 3.562], [10.641, 1.927, 10.444], [9.941, 1.371, 6.516], [10.337, 5.656, 6.188], [4.016, 9.51, 11.38], [8.092, 5.834, 1.184], [10.485, 4.219, 9.525], [10.353, 3.536, 4.693], [7.058, 3.619, 2.345], [11.631, 3.727, 7.293], [4.698, 3.976, 5.348], [6.925, 9.296, 10.468], [11.314, 11.651, 1.109], [7.596, 7.881, 3.178], [9.101, 6.312, 8.366], [1.709, 4.844, 8.963], [4.219, 6.366, 6.646], [6.221, 11.518, 8.859], [1.213, 0.872, 5.66], [4.738, 4.804, 2.121], [10.539, 6.711, 0.117], [8.044, 3.288, 10.516], [1.098, 6.211, 6.645], [1.181, 10.23, 3.901]], "Te": [[3.505, 2.476, 5.277], [9.005, 7.592, 4.436], [0.68, 7.651, 5.501], [5.999, 11.033, 7.016], [9.74, 0.222, 0.06], [8.006, 8.404, 9.22], [7.006, 1.635, 9.634], [8.316, 2.47, 3.135], [2.618, 0.641, 10.415], [3.897, 5.672, 4.943], [10.512, 10.295, 2.625], [5.354, 0.671, 3.202], [0.008, 6.576, 1.788], [9.783, 3.475, 11.227], [8.775, 7.474, 0.633], [1.265, 0.455, 3.832], [11.654, 8.71, 10.083], [3.188, 5.928, 9.467], [0.891, 3.589, 1.773], [4.41, 3.694, 0.68], [3.083, 8.315, 0.866], [7.547, 5.242, 8.454]]}}, "run_times": ["melt and quench on the learned potential PET-MAD-S 1.6 (with VASP's single points, to correct its pressure), 6 runs (99 to 102 atoms): 7,448 to 8,954 s each on 4 vCPUs (AMD EPYC).", "r²SCAN+rVV10 relaxation in VASP, 6 runs (99 to 102 atoms): 365 to 1,211 s each on 16 vCPUs (AMD EPYC, Intel Xeon).", "r²SCAN response to a field in VASP, 4 runs (99 to 102 atoms): 797 to 2,673 s each on 16 vCPUs (AMD EPYC, Intel Xeon).", "r²SCAN+rVV10 force constants in VASP, 4 runs (99 to 102 atoms): 390 to 712 s each on 16 vCPUs (AMD EPYC, Intel Xeon).", "r²SCAN+rVV10 elastic constants in VASP, 6 runs (99 to 102 atoms): 799 to 1,484 s each on 16 vCPUs (AMD EPYC, Intel Xeon).", "HSE06 levels in VASP, 4 runs (99 to 102 atoms): 180 to 331 s each on 16 vCPUs (AMD EPYC, Intel Xeon).", "r²SCAN optical spectrum in VASP, 4 runs (99 to 102 atoms): 568 to 1,104 s each on 16 vCPUs (AMD EPYC)."]}